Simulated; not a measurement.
{"formula": "Tl4PbTe3", "space_group": "I4/mcm", "property": "large polarons", "method": {"name": "r²SCAN+rVV10, by Fröhlich's model and Feynman's solution of it, from the band masses, the Born charges and the vibrations at Γ, with the response to a field in r²SCAN", "program": "dft", "known_error": "In our tests on six simple semiconductors and halides, the electrons' coupling lay within 20% of the value that follows from measurements in five (listed by Devreese, arXiv:cond-mat/0004497) and was half of it in CuCl (whose measured phonon we took from memory), and holes, edges of d or f bands and compounds of Pb, Bi or Po weren't tested."}, "notes": ["The values leave out spin–orbit coupling.", "The remaining notes are on the crystal's structure and ground state.", "The ground state's two gaps alone don't show whether spin–orbit coupling has inverted the bands.", "Without spin–orbit coupling, the gap in r²SCAN+rVV10 of a compound of Pb, Bi or Po can be far wider than the real one, as it is in PbTe and Bi₂Te₃.", "With spin–orbit coupling a gap in r²SCAN+rVV10 is usually too narrow, unless the bands are inverted, so it needn't be nearer the real one than the gap without."], "caution": "Some of these results are doubtful; see the notes after them.", "structure": {"cell": {"a": 8.87, "c": 13.137}, "sites": [["Tl", "16l", 0.146, 0.646, 0.1605], ["Pb", "4c", 0, 0, 0], ["Te", "4a", 0, 0, 0.25], ["Te", "8h", 0.3356, 0.8356, 0]], "relaxed_in": "r²SCAN+rVV10", "starting_structure": "a measured one from the Crystallography Open Database"}, "values": {"electron_frohlich_coupling": null, "electron_polaron_binding_meV": null, "electron_polaron_mass_m_e": null, "hole_frohlich_coupling": null, "hole_polaron_binding_meV": null, "hole_polaron_mass_m_e": null, "mean_longitudinal_polar_phonon_meV": null}, "ground_state": {"method": "r²SCAN+rVV10", "program": "dft", "energy_above_hull_meV_per_atom": 0, "magnetic_order": "none"}, "notes_on_the_results": {"notes": ["A vibration at Γ is too near zero to tell whether the crystal would distort. It lies at 16i cm⁻¹, and its kinetic energy is 70% Pb and 27% Te. The model can't be solved with that vibration. ε∞, which doesn't depend on the vibrations, is 19.08."]}, "run_times": {"this_property": ["r²SCAN+rVV10 finite-difference Γ-point phonons with their ground state, 2 runs (16 atoms): 90 s (75 k-points) and 13 min (7×7×7 k-mesh) on 16 vCPUs.", "r²SCAN DFPT permittivity and Born charges with their ground state (16 atoms, 75 k-points, further k-points of its own for the field's response): 1.8 min on 16 vCPUs (AMD EPYC).", "r²SCAN+rVV10 single point with band energies, 4 runs (16 atoms, 75 k-points): from 8 s (bands at 10 k-points) to 28 s (bands at 49 k-points) on 16 vCPUs, summing to 67 s.", "Together these used 4.8 vCPU-hours."]}}